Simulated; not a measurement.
{"formula": "InAl3P4", "space_group": "P-43m", "property": "a dopant's or impurity's charge states, levels and formation energy", "of": {"defect": "Mn on Al's site"}, "series": ["Guests on Al's site in InAl3P4 (P-43m)", "Mn on Al's site in different crystals"], "results": {"r²SCAN": {"method": {"name": "r²SCAN supercell at one k-point, searched from several starting structures in PBEsol, corrected for its size, and set against HSE06's band edges, with the energies of the states that are stable or nearly so from a larger supercell of 96 atoms", "program": "VASP 6.6.1 for the supercells and the alignment of the band edges, and our DFT code for the host's permittivities, gap in HSE06 and competing phases, with our own scripts for the search, the relaxations and the size correction", "known_error": "As it's run here, against 45 measured levels of 3d metals on a site (19 in Si or Ge), this method was 0.21 eV off on average, or 17% of the gap (101% at worst), and mostly too high, where guessing mid-gap is 24% off. Any that it didn't find in the gap (8) count as at its edge. That missed our pass mark, since it often mistook the change from one guest to another. As it's run here, 30 levels of 3d metals were 0.19 eV from measured ones on average, or 22% of their mean depth, and mostly too high. Any that it didn't find in the gap (1) count as at its edge. The tests of the method as it's run here weren't blind: the calculation, and our rules for which values count, were refined after results on those cases had been seen, though nothing was fitted to them. With earlier builds and no larger supercell, a blind test passed our mark on 28 levels of Ti to Cu, nearly all in tetrahedral semiconductors, whose depths were 0.18 eV from measured ones on average (21% of the mean depth), though both in gaps of over 3.5 eV were 0.8 eV too high. Formation energies were checked only for 8 interstitial 3d metals in Si, and were 0.43 eV (16%) from measured ones on average, and mostly too low.", "formation_energies": "They are VASP's, all shifted by under 0.01 eV, which is our DFT code's difference from it on single points at a charge of −1, each with its own elements. That is because VASP's PAW files here are lighter."}, "values": {"host_band_gap_in_HSE06_eV": 2.4, "stable_charges": [1, 0, -1], "transition_levels": [{"charges": "+1/0", "above_valence_band_eV": 0.45, "below_conduction_band_eV": 1.95}, {"charges": "0/-1", "above_valence_band_eV": 0.84, "below_conduction_band_eV": 1.57}], "formation_energy_with_fermi_level_at_valence_band_top_eV": {"+1": 0.71, "0": 1.16, "-1": 2.0, "-2": 5.11}, "formation_energy_with_fermi_level_in_mid_gap_eV": 0.79, "growth_for_these_energies": {"favours_the_defect": "most", "chemical_potentials_from_elements_at_0_K_eV": {"Mn": -1.04, "Al": -1.29}, "in_equilibrium_with": ["the phases into which the crystal would decompose, in its place", "solid MnP (structure from our own calculations)", "solid AlP from the Materials Project"]}, "unpaired_electrons": {"+1": 3, "0": 4, "-1": 5}}, "bader_charges": {"method": "Bader's partition of r²SCAN's density in our DFT code, on VASP's structures and spins, in units of e. They are usually much smaller than formal charges.", "by_the_cell's_charge": {"+1": {"guest": 0.99, "atom_that_it_replaces": 2.2, "nearest_neighbours": [{"element": "P", "count": 4, "mean_charge": -1.48, "in_the_perfect_crystal": -1.89}]}, "0": {"guest": 1.03, "atom_that_it_replaces": 2.2, "nearest_neighbours": [{"element": "P", "count": 4, "mean_charge": -1.61, "in_the_perfect_crystal": -1.89}]}, "−1": {"guest": 1.02, "atom_that_it_replaces": 2.2, "nearest_neighbours": [{"element": "P", "count": 4, "mean_charge": -1.73, "in_the_perfect_crystal": -1.89}]}}}, "second_code": {"method": "Our DFT code repeated the stable states in r²SCAN as single points on VASP's structures and spins, with its own PAW files and its own energies of the elements. It then searched each for a lower electronic state, with the spin free and the atoms held. The structures, the band edges, any change in a larger supercell and any hydrogen-like estimate are taken from the first calculation, so those aren't checked.", "levels_above_valence_band": {"(+1/0)": {"VASP_eV": 0.45, "dft_eV": 0.45, "difference_as_percent_of_the_gap": 0.2}, "(0/−1)": {"VASP_eV": 0.84, "dft_eV": 0.84, "difference_as_percent_of_the_gap": 0.2}}, "formation_energy_from_the_elements_in_mid_gap": {"VASP_eV": 1.05, "dft_eV": 1.04, "difference_as_percent": -0.4}, "search_by_charge": {"+1": "It found no state more than 0.05 eV lower.", "0": "It found no state more than 0.05 eV lower.", "−1": "It found no state more than 0.05 eV lower."}}}, "HSE06": {"method": {"name": "HSE06 supercell at one k-point, with the atoms relaxed from where r²SCAN left them after a search in PBEsol, and corrected for its size, with r²SCAN's changes of energy in a larger supercell of 96 atoms", "program": "Our DFT code, after the semilocal runs in VASP 6.6.1, with our own scripts for the search, the relaxations and the size correction", "known_error": "As it's run here, against 45 measured levels of 3d metals on a site (19 in Si or Ge), this method was 0.18 eV off on average, or 16% of the gap (101% at worst), where guessing mid-gap is 24% off. Any that it didn't find in the gap (7) count as at its edge. That missed our pass mark, since it often mistook the change from one guest to another. As it's run here, 30 levels of 3d metals were 0.18 eV from measured ones on average, or 21% of their mean depth. Any that it didn't find in the gap (5) count as at its edge. The tests of the method as it's run here weren't blind: the calculation, and our rules for which values count, were refined after results on those cases had been seen, though nothing was fitted to them."}, "values": {"host_band_gap_eV": 2.4, "stable_charges": [1, 0, -1], "transition_levels": [{"charges": "+1/0", "above_valence_band_eV": 0.2, "below_conduction_band_eV": 2.21}, {"charges": "0/-1", "above_valence_band_eV": 0.54, "below_conduction_band_eV": 1.87}]}}, "DD-RSH-CAM": {"method": {"name": "DD-RSH-CAM supercell at one k-point, with the atoms relaxed from where r²SCAN left them after a search in PBEsol, and corrected for its size, with r²SCAN's changes of energy in a larger supercell of 96 atoms", "program": "Our DFT code, after the semilocal runs in VASP 6.6.1, with our own scripts for the search, the relaxations and the size correction", "known_error": "As it's run here, against 42 measured levels of 3d metals on a site (19 in Si or Ge), this method was 0.23 eV off on average, or 19% of the gap (89% at worst), where guessing mid-gap is 24% off. Any that it didn't find in the gap (7) count as at its edge. That missed our pass mark, since it often mistook the change from one guest to another. It gave no value for 3 more. As it's run here, 27 levels of 3d metals were 0.44 eV from measured ones on average, or 51% of their mean depth. We count that as a miss. Any that it didn't find in the gap (7) count as at its edge. It gave no value for 3 more, which may be the harder ones. The tests of the method as it's run here weren't blind: the calculation, and our rules for which values count, were refined after results on those cases had been seen, though nothing was fitted to them."}, "values": {"host_band_gap_eV": 2.55, "stable_charges": [1, 0, -1], "transition_levels": [{"charges": "+1/0", "above_valence_band_eV": 0.22, "below_conduction_band_eV": 2.33}, {"charges": "0/-1", "above_valence_band_eV": 0.47, "below_conduction_band_eV": 2.08}], "capture_of_a_carrier": {"charge_before": 0, "captures": "electron", "zero_phonon_line_eV": 2.08, "relaxation_energy_eV": 0.14, "mean_phonon_energy_meV": 33, "huang_rhys_factor": 4.3, "classical_barrier_to_nonradiative_capture_eV": 6.43, "emission_peak_if_radiative_eV": 1.93, "emission_width_at_300_K_eV": 0.22}}}}, "formation_energy_from_the_elements_in_mid_gap": {"about": "The guest comes from its element at 0 K, and any atom that it replaces returns to its own, so no compound limits their chemical potentials. The Fermi level is in the middle of HSE06's gap, and each method has its own lowest charge there. The elements have r²SCAN's structures and magnetic orders in each method, but for weak moments and moves worth under 0.05 eV, and any change that r²SCAN found in a larger supercell is added in each. Unless it's noted otherwise, the r²SCAN and rev-vdW-DF2 values are VASP's, shifted by our DFT code's difference from it on single points in r²SCAN. The HSE06 value comes from the same code and supercells as its levels, with no dispersion forces. The rev-vdW-DF2 value comes from single points in VASP on r²SCAN's structures and spins, at each charge within 0.5 eV of the lowest in r²SCAN. HSE06's and rev-vdW-DF2's formation energies haven't been checked against measurements. HSE06's value rests on elemental Mn, and a hybrid is poorly suited to a magnetic metal.", "r²SCAN": {"program": "VASP, shifted towards our DFT code", "charge": -1, "energy_eV": 1.04}, "HSE06": {"program": "our DFT code", "charge": -1, "energy_eV": 0.47, "by_charge_with_fermi_level_at_valence_band_top_eV": {"+1": 0.94, "0": 1.14, "−1": 1.68}}, "rev-vdW-DF2": {"program": "VASP, shifted towards our DFT code", "charge": -1, "energy_eV": 1.69}, "agreement": {"on_the_sign": "they agree", "spread_eV": 1.22, "spread_as_percent_of_the_mean_size": 114}}, "explaining_quantities": {"about": "These are for the first supercell, and the charges that came out stable, except those whose energy is only an estimate. Each functional relaxes from the last one's structure, and stops once it's predicted to gain under 8 meV more (16 in r²SCAN, after its first step), so distances may be a few hundredths of an Å off its own minimum, or still the last one's. One k-point can split bonds that should be equal, by as much as 6% for a soft centre in a narrow gap, and so a splitting of that size doesn't show a real distortion. A guest's move off its site may be false too. Orbitals are Kohn–Sham ones at the supercell's one k-point, which misses the band edges, and count from that functional's own valence-band top with no correction for the cell's charge, so they aren't transition levels. The nearest atoms needn't all be bonded.", "host_band_edges_on_r²SCAN's_structure_with_the_mean_potentials_aligned": {"r²SCAN": {"valence_band_top_eV": 0.0, "conduction_band_bottom_eV": 2.06}, "HSE06": {"valence_band_top_eV": -0.28, "conduction_band_bottom_eV": 2.12}}, "host_static_permittivity_in_r²SCAN_principal_values": [10.2, 10.2, 10.2], "r²SCAN": {"moments_and_shares": "within VASP's atomic spheres", "nearest_atoms_of_the_replaced_atom_Å": {"P": [2.38, 2.38, 2.38, 2.38]}, "by_charge": {"+1": {"nearest_atoms_Å": {"P": [2.34, 2.34, 2.34, 2.34]}, "guest_off_its_site_Å": 0.01, "largest_move_of_a_host_atom_Å": 0.13, "the_cell's_moment_μB": 3, "moment_on_the_guest_μB": 3.45, "highest_filled_orbital": {"eV": -0.22, "percent_on_the_guest": 21}, "lowest_empty_orbital": {"eV": 0.35, "percent_on_the_guest": 38}}, "0": {"nearest_atoms_Å": {"P": [2.39, 2.39, 2.39, 2.39]}, "guest_off_its_site_Å": 0.0, "largest_move_of_a_host_atom_Å": 0.09, "the_cell's_moment_μB": 4, "moment_on_the_guest_μB": 3.82, "highest_filled_orbital": {"eV": 0.18, "percent_on_the_guest": 34}, "lowest_empty_orbital": {"eV": 0.5, "percent_on_the_guest": 41}}, "-1": {"nearest_atoms_Å": {"P": [2.44, 2.44, 2.44, 2.44]}, "guest_off_its_site_Å": 0.0, "largest_move_of_a_host_atom_Å": 0.06, "the_cell's_moment_μB": 5, "moment_on_the_guest_μB": 4.21, "highest_filled_orbital": {"eV": 0.4, "percent_on_the_guest": 40}, "lowest_empty_orbital": {"eV": 2.45, "percent_on_the_guest": 32}}}}, "HSE06": {"moments_and_shares": "Hirshfeld's and Voronoi's, in our DFT code", "nearest_atoms_of_the_replaced_atom_Å": {"P": [2.38, 2.38, 2.38, 2.38]}, "by_charge": {"+1": {"nearest_atoms_Å": {"P": [2.41, 2.41, 2.42, 2.42]}, "guest_off_its_site_Å": 0.01, "largest_move_of_a_host_atom_Å": 0.12, "the_cell's_moment_μB": 3, "moment_on_the_guest_μB": 3.99, "highest_filled_orbital": {"eV": -0.36, "percent_on_the_guest": 5}, "lowest_empty_orbital": {"eV": 0.51, "percent_on_the_guest": 16}}, "0": {"nearest_atoms_Å": {"P": [2.42, 2.42, 2.42, 2.42]}, "guest_off_its_site_Å": 0.0, "largest_move_of_a_host_atom_Å": 0.11, "the_cell's_moment_μB": 4, "moment_on_the_guest_μB": 4.17, "highest_filled_orbital": {"eV": 0.01, "percent_on_the_guest": 13}, "lowest_empty_orbital": {"eV": 0.67, "percent_on_the_guest": 20}}, "-1": {"nearest_atoms_Å": {"P": [2.46, 2.46, 2.46, 2.46]}, "guest_off_its_site_Å": 0.0, "largest_move_of_a_host_atom_Å": 0.08, "the_cell's_moment_μB": 5, "moment_on_the_guest_μB": 4.48, "highest_filled_orbital": {"eV": 0.16, "percent_on_the_guest": 16}, "lowest_empty_orbital": {"eV": 2.87, "percent_on_the_guest": 4}}}}, "DD-RSH-CAM": {"moments_and_shares": "Hirshfeld's and Voronoi's, in our DFT code", "nearest_atoms_of_the_replaced_atom_Å": {"P": [2.38, 2.38, 2.38, 2.38]}, "by_charge": {"+1": {"nearest_atoms_Å": {"P": [2.48, 2.49, 2.49, 2.49]}, "guest_off_its_site_Å": 0.0, "largest_move_of_a_host_atom_Å": 0.15, "the_cell's_moment_μB": 3, "moment_on_the_guest_μB": 4.43, "highest_filled_orbital": {"eV": -0.38, "percent_on_the_guest": 3}, "lowest_empty_orbital": {"eV": 0.58, "percent_on_the_guest": 10}}, "0": {"nearest_atoms_Å": {"P": [2.49, 2.49, 2.49, 2.49]}, "guest_off_its_site_Å": 0.01, "largest_move_of_a_host_atom_Å": 0.13, "the_cell's_moment_μB": 4, "moment_on_the_guest_μB": 4.53, "highest_filled_orbital": {"eV": -0.04, "percent_on_the_guest": 9}, "lowest_empty_orbital": {"eV": 0.62, "percent_on_the_guest": 12}}, "-1": {"nearest_atoms_Å": {"P": [2.49, 2.49, 2.5, 2.5]}, "guest_off_its_site_Å": 0.0, "largest_move_of_a_host_atom_Å": 0.12, "the_cell's_moment_μB": 5, "moment_on_the_guest_μB": 4.66, "highest_filled_orbital": {"eV": 0.04, "percent_on_the_guest": 10}, "lowest_empty_orbital": {"eV": 3.04, "percent_on_the_guest": 2}}}}}, "structure": {"host": {"relaxed_in": "r²SCAN", "relaxed_by": "our DFT code", "cell": {"a": 5.579}, "sites": [["In", "1a", 0, 0, 0], ["Al", "3c", 0, 0.5, 0.5], ["P", "4e", 0.261, 0.261, 0.261]], "starting_structure": "an ordered model of a disordered alloy, made by putting other elements into a structure from the Materials Project or the Crystallography Open Database and relaxing it with the learned potential PET-OMat"}, "defect_in_r²SCAN": {"supercell_vectors_Å": [[-5.579, -5.579, 5.579], [-5.579, 5.579, 5.579], [-5.579, 0.0, -11.159]], "the_16_nearest_atoms_from_the_guest_by_charge_Å": {"+1": [["P", 1.52, -1.24, -1.27], ["P", 1.52, 1.27, 1.24], ["P", -1.51, -1.24, 1.28], ["P", -1.51, 1.28, -1.25], ["In", 0.05, -2.71, 2.72], ["In", -0.04, -2.71, -2.72], ["In", 0.01, 2.74, 2.73], ["In", 0.0, 2.74, -2.74], ["Al", -2.84, -2.77, -0.02], ["Al", 2.85, -2.77, 0.02], ["Al", -2.85, -0.02, -2.78], ["Al", 2.85, -0.02, 2.78], ["Al", -2.84, 0.05, 2.81], ["Al", 2.85, 0.04, -2.81], ["Al", -2.84, 2.82, 0.05], ["Al", 2.84, 2.82, -0.05]], "0": [["P", -1.5, -1.26, 1.36], ["P", 1.5, -1.26, -1.36], ["P", 1.51, 1.26, 1.36], ["P", -1.51, 1.27, -1.36], ["In", 0.02, -2.74, 2.76], ["In", -0.01, -2.74, -2.77], ["In", -0.01, 2.73, -2.77], ["In", 0.02, 2.74, 2.77], ["Al", -2.8, -2.74, 0.0], ["Al", 2.8, -2.74, 0.0], ["Al", -2.79, 2.75, 0.01], ["Al", 2.8, 2.75, -0.01], ["Al", -2.84, -0.01, -2.83], ["Al", 2.84, -0.01, 2.83], ["Al", 2.85, 0.0, -2.83], ["Al", -2.85, 0.0, 2.83]], "-1": [["P", 1.5, -1.36, -1.35], ["P", -1.5, -1.36, 1.35], ["P", 1.51, 1.35, 1.35], ["P", -1.51, 1.35, -1.36], ["In", 0.03, 2.77, 2.77], ["In", -0.02, 2.77, -2.77], ["In", -0.01, -2.79, 2.77], ["In", 0.02, -2.79, -2.78], ["Al", -2.8, -0.03, 2.79], ["Al", -2.8, 2.79, -0.02], ["Al", 2.8, -0.03, -2.78], ["Al", -2.8, 0.02, -2.79], ["Al", 2.8, 2.79, 0.02], ["Al", 2.8, 0.02, 2.79], ["Al", -2.8, -2.8, 0.03], ["Al", 2.81, -2.8, -0.03]]}}}, "notes": {"on all the methods": ["Charges from +4 to −2 were calculated, in a supercell of 48 atoms whose images lie 9.7 Å apart. There, at one mean-value k-point, away from Γ, VASP relaxed 51 defect structures with PBEsol, and then, with r²SCAN, the best at each charge that the defect held. A relaxation stops, often at its first step in the second functional, once it is predicted to gain under 4 meV more in the first or 8 meV in the second (16 after its first step), and that gain is counted. One that runs out of steps may have up to 50 meV left. The size correction (after Kumagai and Oba) uses a static permittivity of 10.2. Of the structures in PBEsol, 16 began from random distortions, at charges of +2, +1, 0 and −1. Where PBEsol left other forms near the best there, the lowest few were relaxed in r²SCAN too. That stage found no clearly lower state that is counted.", "Only the nearest neighbours are listed, so longer bonds may be left out.", "Every value leaves out spin–orbit coupling, which in r²SCAN narrows the host's gap by 0.04 eV (2%).", "The host was relaxed with its symmetry kept. On a coarser k-mesh that both codes took, VASP's gap with the supercell's PAW files differs from our DFT code's in HSE06 by +0.001 eV (+0.1%), and in DD-RSH-CAM by +0.004 eV (+0.1%).", "DD-RSH-CAM's share of exact exchange comes from the electronic permittivity in r²SCAN, and wasn't made self-consistent. Fitted to the screening in the random-phase approximation on r²SCAN's bands, its inverse range is 1.23 Å⁻¹.", "The search can still miss a lower structure. In 91 settled defects of a random sample, twelve further random starting structures at each charge that they held lowered the least energy at some Fermi level by over 0.1 eV in 11, in r²SCAN's first supercell. The median of those falls was 0.4 eV (17% of the gap), and the largest 1.9 eV. Counting unstable charges too, 27 of 424 states fell by over 0.1 eV. This record's values include no such further random structures.", "To scale any error here, 0.1 eV is 4.2% of this crystal's gap in HSE06. The tests and other runs of ours that the methods' notes cite mostly used earlier builds of the programs."], "on r²SCAN": ["Aligned by the mean electrostatic potential, HSE06's valence-band top lies 0.28 eV below r²SCAN's, and its conduction-band bottom 0.06 eV above r²SCAN's, whose gap is 2.06 eV with the supercell's settings. Unless it is said below, a deep level stays put while those edges move, so its depth changes by that edge's shift.", "With r²SCAN, VASP also relaxed the states that are stable or nearly so in a larger supercell, of 96 atoms whose images lie 13.7 Å apart, and corrected them likewise. That changed their energies by −0.10 eV at +1, −0.01 eV at 0 and +0.01 eV at −1. The results include those changes, while the structures and the relaxation that follows a capture are the first cell's. Any other charge takes the change of the nearest one that was repeated. Counting from the valence-band top, the first cell alone gave (+1/0) at 0.36 eV; (0/−1) at 0.82 eV.", "At a charge of +1, with three unpaired electrons and 86% of the atoms' spin on one Mn, it has 4 P at 2.34 Å, where Al had 4 P at 2.38 Å. At a charge of 0, with four unpaired electrons and 93% of the atoms' spin on one Mn, it has 4 P at 2.39 Å, where Al had 4 P at 2.38 Å. At a charge of −1, with five unpaired electrons and 96% of the atoms' spin on one Mn, it has 4 P at 2.44 Å, where Al had 4 P at 2.38 Å.", "These energies put the crystal 12 meV per atom above its competing phases of other formulas, which is within the functional's error, so it is taken as level with them, which narrows the chemical potentials' range or fixes them.", "Of that relaxation, 0.06 eV is the correction for the cell's size, mostly for the ions' polarisation beyond it. The motion and its forces are only those within the cell. By the forces that set off that motion, the phonons' mean energy is 36 meV, and so the Huang–Rhys factor is 7.2. That makes the band 0.23 eV wide at half its height in the cold, and 0.29 eV at 300 K. The two states' parabolas cross 1.7 eV up, which is the classical barrier to capture without light. Any error in HSE06's gap passes into these energies. Stiff modes rule the phonons' mean energy, so the Huang–Rhys factor is a lower bound. This isn't the light of a transition within Mn's own d or f shells, which wasn't calculated. In our tests of an earlier version of this method in GaN, emission peaks were 0.15 to 0.9 eV too low, or 4 to 26% of its gap.", "Where Mn has a partly filled d or f shell, its levels are less sure, since r²SCAN misplaces such a shell.", "No formation energy is given at a charge of +4, where the spin that lay lowest in PBEsol had some of its charge in a band, so that the one that was kept may be an excited state.", "With the Fermi level less than 0.41 eV below the conduction-band bottom its energy is below zero, so it would form until it had pushed the Fermi level back.", "At a charge of −2, where it isn't stable, the last carriers may be the band's own, which only so small a cell holds near the defect. HSE06 often makes so wide a gap too narrow, by a few tenths of an eV or, in the widest, by over 2 eV, so levels may lie further from one edge or both than is given, and one just inside the true gap may be missed. The edges' error also passes into the formation energies of charged states, and of those with a shallow or localised carrier.", "The chemical potentials rest on energies at 0 K in r²SCAN, by our DFT code, of the elements, the host and any competing phases, each relaxed within its symmetry and searched for lower magnetic states in small cells. Those phases were picked from lists of known and predicted crystals by earlier calculations and learned potentials' estimates, so one may have been missed. Unmeasured cells that seem to be only the host with a little of the guest weren't counted.", "The formation energy depends only on the difference between the two chemical potentials, and other pairs may give the same."], "on HSE06": ["Our DFT code then relaxed the perfect cell and seven of the defect's structures in HSE06, on the same lattice. The perfect cell's atoms moved by up to 0.01 Å, which gained 0.00 eV, and the defect's structures were given the same moves beforehand. The valence-band top and the gap of 2.40 eV are HSE06's by our DFT code for the crystal's own cell, whose atoms were relaxed likewise, but on a k-mesh and with its symmetry kept. That hardly changed the gap.", "At each structure's end our DFT code searched for a lower electronic state, with the net spin free. The atoms were held in that search, so it can miss a state that is lower only once they have moved. At a charge of +4 it found a state 1.26 eV lower, with a net moment of 0.0 μB, which isn't counted, since a carrier is in a band or a wide orbital there, which gains too much by exchange with itself in so small a cell.", "With r²SCAN, VASP also relaxed the states that are stable or nearly so in a larger supercell, of 96 atoms whose images lie 13.7 Å apart, and corrected them likewise. That changed their energies by −0.10 eV at +1, −0.01 eV at 0 and +0.01 eV at −1. HSE06 wasn't run in that cell, and its energies at those charges are given the same changes. Any other charge takes the change of the nearest one that was repeated.", "Counting from the valence-band top, the study from r²SCAN's energies, in the same gap, has (+1/0) at 0.45 eV; (0/−1) at 0.84 eV.", "At a charge of +1, with three unpaired electrons and 80% of the atoms' spin on one Mn, it has 4 P at 2.41 Å, where Al had 4 P at 2.38 Å. At a charge of 0, with four unpaired electrons and 93% of the atoms' spin on one Mn, it has 4 P at 2.42 Å, where Al had 4 P at 2.38 Å. At a charge of −1, with five unpaired electrons and 90% of the atoms' spin on one Mn, it has 4 P at 2.46 Å, where Al had 4 P at 2.38 Å.", "In HSE06 some of the charge is in a band at a charge of −2, so that state is left out.", "The defect's own relaxation in HSE06 gained 0.02 eV at +4, 0.10 eV at +2, 0.08 eV at +1, 0.03 eV at 0 and 0.01 eV at −1.", "Of that relaxation, 0.06 eV is the correction for the cell's size, mostly for the ions' polarisation beyond it. The motion and its forces are only those within the cell. By the forces that set off that motion, the phonons' mean energy is 36 meV, and so the Huang–Rhys factor is 6.2. That makes the band 0.21 eV wide at half its height in the cold, and 0.27 eV at 300 K. The two states' parabolas cross 3.0 eV up, which is the classical barrier to capture without light. Any error in HSE06's gap passes into these energies. Stiff modes rule the phonons' mean energy, so the Huang–Rhys factor is a lower bound. This isn't the light of a transition within Mn's own d or f shells, which wasn't calculated. This hybrid's light, as it's calculated here, wasn't checked against measurement.", "Where Mn has a partly filled d or f shell, its levels are less sure, since its starting structures and spins come from semilocal functionals, and a hybrid too can misplace such a shell.", "HSE06 often makes so wide a gap too narrow, by a few tenths of an eV or, in the widest, by over 2 eV, so levels may lie further from one edge or both than is given, and one just inside the true gap may be missed."], "on DD-RSH-CAM": ["Our DFT code then relaxed the perfect cell and seven of the defect's structures in DD-RSH-CAM, on the same lattice. The perfect cell's atoms hardly moved. The valence-band top and the gap of 2.55 eV are DD-RSH-CAM's by our DFT code for the crystal's own cell, whose atoms were relaxed likewise, but on a k-mesh and with its symmetry kept. That hardly changed the gap. DD-RSH-CAM's share of exact exchange falls from 100% at short range to 13% at long range, which is the inverse of the crystal's electronic permittivity, and is half way between at 0.4 Å.", "At each structure's end our DFT code searched for a lower electronic state, with the net spin free. The atoms were held in that search, so it can miss a state that is lower only once they have moved. At a charge of +4 it found a state 3.95 eV lower, with a net moment of 0.0 μB, which isn't counted, since a carrier is in a band or a wide orbital there, which gains too much by exchange with itself in so small a cell.", "With r²SCAN, VASP also relaxed the states that are stable or nearly so in a larger supercell, of 96 atoms whose images lie 13.7 Å apart, and corrected them likewise. That changed their energies by −0.10 eV at +1, −0.01 eV at 0 and +0.01 eV at −1. DD-RSH-CAM wasn't run in that cell, and its energies at those charges are given the same changes. Any other charge takes the change of the nearest one that was repeated.", "As the Fermi level rises through the gap, the defect's charge goes from +1 to 0, then −1. (+1/0) lies 0.22 eV above the valence-band top and 2.33 eV below the conduction-band bottom. (0/−1) lies 0.47 eV above the valence-band top and 2.08 eV below the conduction-band bottom.", "Counting from the valence-band top, the study from r²SCAN's energies, in HSE06's gap of 2.4 eV, has (+1/0) at 0.45 eV; (0/−1) at 0.84 eV.", "At a charge of +1, with three unpaired electrons and 76% of the atoms' spin on one Mn, it has 4 P at 2.49 Å, where Al had 4 P at 2.38 Å. At a charge of 0, with four unpaired electrons and 89% of the atoms' spin on one Mn, it has 4 P at 2.49 Å, where Al had 4 P at 2.38 Å. At a charge of −1, with five unpaired electrons and 93% of the atoms' spin on one Mn, it has 4 P at 2.50 Å, where Al had 4 P at 2.38 Å.", "In DD-RSH-CAM some of the charge is in a band at a charge of −2, so that state is left out.", "The defect's own relaxation in DD-RSH-CAM gained 0.37 eV at +4, 0.46 eV at +2, 0.35 eV at +1, 0.17 eV at 0 and 0.06 eV at −1.", "At a charge of 0 the defect can capture an electron from the conduction-band bottom, which frees 2.08 eV. The atoms then move, by 1.7 amu^½ Å in mass-weighted distance, and give 0.14 eV to phonons, so the emission peaks at 1.93 eV. Of that relaxation, 0.05 eV is the correction for the cell's size, mostly for the ions' polarisation beyond it. The motion and its forces are only those within the cell. By the forces that set off that motion, the phonons' mean energy is 33 meV, and so the Huang–Rhys factor is 4.3. That makes the band 0.16 eV wide at half its height in the cold, and 0.22 eV at 300 K. The two states' parabolas cross 6.4 eV up, which is the classical barrier to capture without light. Any error in DD-RSH-CAM's gap passes into these energies. Stiff modes rule the phonons' mean energy, so the Huang–Rhys factor is a lower bound. This isn't the light of a transition within Mn's own d or f shells, which wasn't calculated. This hybrid's light, as it's calculated here, wasn't checked against measurement.", "Where Mn has a partly filled d or f shell, its levels are less sure, since its starting structures and spins come from semilocal functionals, and a hybrid too can misplace such a shell."]}, "run_times": ["HSE06 single point, with a search for lower states, in our DFT code, 2 runs (48 atoms): 131 to 321 s each on 8 vCPUs (Intel Xeon).", "HSE06 relaxation, with a search for lower states, in our DFT code, 8 runs (48 atoms): 143 to 617 s each on 8 vCPUs (AMD EPYC, Intel Xeon).", "HSE06 band edges of the host in our DFT code, 2 runs (8 atoms): 6 to 10 s each on 16 vCPUs (AMD EPYC, Intel Xeon).", "HSE06 relaxation of the host's own cell in our DFT code (8 atoms): 13 s on 8 vCPUs (AMD EPYC).", "DD-RSH-CAM single point, with a search for lower states, in our DFT code, 2 runs (48 atoms): 172 to 297 s each on 8 vCPUs (AMD EPYC, Intel Xeon).", "DD-RSH-CAM relaxation, with a search for lower states, in our DFT code, 8 runs (48 atoms): 64 to 1,309 s each on 8 vCPUs (AMD EPYC, Intel Xeon).", "DD-RSH-CAM band edges of the host in our DFT code, 2 runs (8 atoms): 11 to 21 s each on 16 vCPUs (Intel Xeon).", "DD-RSH-CAM relaxation of the host's own cell in our DFT code (8 atoms): 36 s on 8 vCPUs (Intel Xeon).", "HSE06 single point of a reference in our DFT code, 2 runs (1 to 29 atoms): 7 to 716 s each on 8 vCPUs (AMD EPYC).", "r²SCAN single point, with a search for lower states, in our DFT code, 4 runs (48 atoms): 53 to 69 s each on 8 vCPUs (AMD EPYC, Intel Xeon).", "r²SCAN single point of a reference in our DFT code, 2 runs (1 to 29 atoms): 4 to 75 s each on 8 vCPUs (AMD EPYC)."]}